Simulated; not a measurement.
{"formula": "Zr2Nb2Rh", "space_group": "I4/mmm", "property": "orbital make-up of the electronic states", "method": {"name": "r²SCAN, with Löwdin's projections of the states", "program": "our DFT code", "known_error": "In our tests on 61 crystals, our DFT code and VASP agreed within 0.05 eV on a centre and 1 point on a share nine times in ten, but another choice of orbitals often changes a share by 10 to 60% of itself, and typically moves a centre by 0.1 eV, or by 0.3 for an early metal's d and 0.7 for a metal's p."}, "notes": ["Our DFT code projects the states on free atoms' orbitals, made orthogonal by Löwdin's method, and our own script averages over energy, so counts and shares are approximate.", "A shell's centre is the mean energy of the middle 80% of its filled states, over all its element's atoms, and its marks are the means around their 10% and 90% points. Its count includes its share of the bonds, so a formally empty shell has one too.", "Energies are from the Fermi level, and states are counted down to −12 eV, or −17 for Zr 4d and Nb 4d. A shell may have gaps between its marks, so its centre is a mean and needn't be a level. Weight in a distant band can pull a mark far out, and the centre too.", "Densities of states are of both spins, and are converged to about 5%, except beside narrow peaks and in dips. Those at the Fermi level are averaged over about 0.1 eV, so beside a steep edge they take in its tail.", "The rest of the states lies in shells that aren't named, such as most elements' outer s, or in no orbital, as between the atoms. Most metals' empty p shells aren't projected on, so their neighbours' counts and shares take in part of that weight."], "structure": {"cell": {"a": 3.336, "c": 16.777}, "sites": [["Zr", "4e", 0, 0, 0.4032], ["Nb", "4e", 0, 0, 0.2054], ["Rh", "2a", 0, 0, 0]], "relaxed_in": "r²SCAN", "starting_structure": "a calculated one from the Alexandria database"}, "values": {"filled_shells": {"Zr 4d": {"electrons_per_atom": 3.0, "centre_eV": -2.02, "lower_mark_eV": -3.9, "upper_mark_eV": -0.4}, "Nb 4d": {"electrons_per_atom": 4.3, "centre_eV": -1.56, "lower_mark_eV": -3.1, "upper_mark_eV": -0.4}, "Rh 4d": {"electrons_per_atom": 8.3, "centre_eV": -2.92, "lower_mark_eV": -4.0, "upper_mark_eV": -1.3}}, "states_at_the_fermi_level_per_eV_per_atom": 0.97, "mean_states_per_eV_per_atom_in_ranges_from_the_fermi_level": {"−1.5 to 0 eV": 1.19, "−0.3 to 0 eV": 0.94, "0 to 0.3 eV": 0.89, "0 to 1.5 eV": 0.82}, "shares_at_the_fermi_level_percent": {"Nb 4d": 41, "Zr 4d": 35, "Rh 4d": 9, "the rest": 16}, "states_at_the_fermi_level_per_eV_per_atom_of_its_element": {"Zr 4d": 0.84, "Nb 4d": 0.98, "Rh 4d": 0.44}}, "ground_state": {"method": "r²SCAN", "program": "our DFT code", "energy_above_hull_meV_per_atom": 0, "magnetic_order": "none"}, "notes_on_the_results": {"notes": ["Within 1.5 eV of the Fermi level the density of states, per eV and atom and averaged over about 0.1 eV, is highest (1.53) at −1.00 eV. It stays above half of that from −1.83 to +0.23 eV, which reaches beyond those 1.5 eV. Within 1.5 eV of the Fermi level it is lowest (0.50) at +0.75 eV."]}, "run_times": {"this_property": ["Our DFT code, r²SCAN single point with density of states (5 atoms, 11×11×11 k-mesh, 20×20×20 k-mesh for the density of states): 17 s on 16 vCPUs (AMD EPYC)."]}}